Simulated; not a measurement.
{"formula": "AlN", "crystal": "AlN", "space_group": "P6_3mc", "property": "how much a point defect lowers the lattice thermal conductivity", "of": {"defect": "O on N's site", "site": "2b (0.3333, 0.6667, 0.3833)", "charge": 1, "unpaired_electrons": 0, "guest's_distance_from_that_site_in_r²SCAN_Å": 0.02, "masses_amu": {"O": 16.0, "N": 14.0}, "1e20_per_cm3_as_percent_of_the_atoms": 0.1}, "series": ["Defects on N's site in AlN, at a charge of +1, as scatterers of heat", "O on N's site in AlN, at each charge, as a scatterer of heat", "O on N's site in different crystals, at a charge of +1, as a scatterer of heat"], "method": {"programs": "VASP 6.6.1 for the forces, phono3py 4.13 for three-phonon scattering and the Boltzmann equation, FourPhonon 1.3 for four-phonon scattering, and our own scripts for the sum over the three lowest branches, isotope scattering (by Tamura's formula), relaxations, force constants and T-matrix", "steps": ["The defect's spin and starting structure were taken from a separate search of ours in VASP, among several structures. By that search's energies in r²SCAN, set against HSE06's band edges, this is its stable charge for Fermi levels from 0 to 5.26 eV above the valence-band top, in a gap of 5.6 eV.", "It was relaxed in r²SCAN in supercells of 72 and 192 sites, and from r²SCAN's structure in HSE06 and in PBEsol in 72, each at that method's own lattice constants, in a uniform background charge. Since one k-point can distort a defect in the small supercell, r²SCAN relaxed it there with 3 symmetric ones, and the force that one alone then leaves was taken out of the other two methods' relaxations. Its distances and stretching constants are given for the large supercell in r²SCAN, and for the small one in the other two.", "In each of those, force constants were calculated for the guest and its first neighbours, and for any far-moved or spin-bearing atoms and their neighbours, by moves of ±0.02 Å, with symmetry used for equivalent atoms. In r²SCAN's small supercell that was done for the nearest 18 atoms, out to about the second neighbours, and every method takes the outer ones' part from there. HSE06 and PBEsol take the change from the small supercell to the large one from r²SCAN. Further out, to about 9 Å, the change in the force constants comes from the defect's strain and the pure crystal's third-order constants.", "Each phonon's rate of scattering is the T-matrix's, which holds to all orders for one defect in an endless crystal (after Mingo and others, 2010). It's averaged over the defect's orientations, multiplied by the concentration, and added to the phonon's other rates. A rate that is given for a frequency is a weighted mean over the phonons within about 12% of it, each scaled to it as the fourth power (or within about 20% and as the square, for the pure crystal's). So near a sharp resonance it can be far from the rate at that very frequency. Mass and bonds interfere, so their separate parts don't add up to the whole. A resonance here is a frequency at which one scattering channel's phase shift rises through an odd multiple of π/2, where that channel scatters as strongly as it can. It may be sharp or very broad, and is counted only if the shift goes on by at least 0.1π before it falls back. The shifts are found with the crystal's spectrum smoothed over about 0.2% of its highest frequency, so a resonance that needs a sharper feature of that spectrum, such as a flat band's edge, isn't counted. In 200 tests on coarser grids of frequencies and wavevectors, 96% gave the same result within 3%. In the others the lowest resonance moved by up to 60%, or was found on only one grid.", "The pure crystal was relaxed in each method, at 0 K and with no thermal expansion. HSE06's was relaxed in r²SCAN with the hybrid's change in the forces and stress added, as found in a supercell of 72 atoms.", "Its harmonic force constants come from moving each atom by ±0.02 Å, in r²SCAN in a supercell of 192 atoms. HSE06's and PBEsol's are those, plus the method's own difference from r²SCAN in 72 atoms. Each supercell has one k-point, away from Γ, and a cutoff of 420 eV. The dipoles' long-range part has VASP's Born charges in PBEsol, and the electronic permittivity in r²SCAN from our DFT code. It's multiplied by 1.01 in HSE06 and 0.92 in PBEsol, as fitted to their distant force constants.", "Its third- and fourth-order constants were fitted to the forces in small, randomly shaken supercells, in r²SCAN and in PBEsol. HSE06 has no fit of its own. It takes r²SCAN's, with the third order multiplied by 0.99, the ratio of the two methods' cubic forces in one shaken supercell.", "The conductivity is the lattice's alone, with three-phonon, four-phonon and natural isotope scattering, and is a mean over directions unless one is named. Relaxation times were summed over a mesh of 10,625 wavevectors, except in the three lowest branches, which our own script summed over 6,000 distinct ones that crowd towards Γ. There the three- and four-phonon rates are interpolated, with the three-phonon ones near Γ calculated on meshes two and four times as fine. For longer waves than were calculated, both are taken to fall as the square of the frequency. What the full solution of the Boltzmann equation adds to the relaxation times' result was taken from a mesh of 2,025 wavevectors, and the tunnelling between branches was added."], "known_error": "This method missed our pass mark against measurements at 300 K. For 11 impurities that give few free carriers, r²SCAN's added thermal resistivity is typically off by a factor of 1.6, either way, where the mark was 1.5. The worst three are off by 2.5 to 3, and the conductivity itself typically by 22%. Of 21 pairs of their samples that differ clearly, 15 are in the right order. A twelfth impurity gave no result. It's much worse for dopants that give free carriers. For five in Si, 3C-SiC and GaN, the measured added resistivity is typically four times r²SCAN's, and can be far more, probably because the carriers' own scattering is left out. So these values aren't those of a crystal with that many free carriers. The change in the force constants is cut off beyond the nearest atoms, in every method alike. Against r²SCAN's own forces for a frozen sound wave, on ten dopants, that put the bonds' part of the scattering off by about 10% in the middle of the acoustic band, and by a typical factor of 1.5 (2.7 at worst) at the lowest frequencies tested, either way. Against published calculations of 12 defects, r²SCAN's added resistivity is within 40% for nine. For three shallow dopants it's about two to four times smaller than theirs, which we haven't explained."}, "results": {"r²SCAN": {"mean_conductivity_at_300_K_without_free_carriers_W_per_m_K": {"pure": 339, "1e17 per cm³": 339, "1e18 per cm³": 338, "1e19 per cm³": 333, "1e20 per cm³": 293, "1e21 per cm³": 181}, "defects_per_cm3_that_lower_it_by": {"a tenth": 6.7e+19, "half": "over 1e21"}, "with_1e20_defects_per_cm3": {"fall_at_300_K_percent": 14, "added_thermal_resistivity_at_300_K_m_K_per_kW": 0.46, "conductivity_at_300_K_with_part_of_the_scattering_W_per_m_K": {"the change of mass alone": 338, "the change of the bonds alone": 295}, "other_conductivities_W_per_m_K": {"across c, at 300 K": {"pure": 347, "with_defects": 302}, "along c, at 300 K": {"pure": 324, "with_defects": 276}, "at 200 K": {"pure": 724, "with_defects": 565}, "at 400 K": {"pure": 219, "with_defects": 197}, "at 600 K": {"pure": 129, "with_defects": 120}, "with boundaries that limit free paths to 20 nm, at 300 K": {"pure": 36.8, "with_defects": 34.1}, "with boundaries that limit free paths to 100 nm, at 300 K": {"pure": 103, "with_defects": 89.0}, "with boundaries that limit free paths to 1000 nm, at 300 K": {"pure": 227, "with_defects": 191}}, "below_which_half_of_the_heat_is_carried_by_relaxation_times_at_300_K": {"frequency_THz": {"pure": 5.4}, "free_path_nm": {"pure": 280}}, "mean_scattering_rates_of_phonons_at_300_K_per_ns": {"2 THz": {"by_the_defects": 0.025, "by_their_mass_alone": 0.0006, "by_their_bonds_alone": 0.024, "in_the_pure_crystal": 3.2}, "3 THz": {"by_the_defects": 0.15, "by_their_mass_alone": 0.0031, "by_their_bonds_alone": 0.15, "in_the_pure_crystal": 7.0}, "4 THz": {"by_the_defects": 0.51, "by_their_mass_alone": 0.0098, "by_their_bonds_alone": 0.51, "in_the_pure_crystal": 13}, "6 THz": {"by_the_defects": 3.3, "by_their_mass_alone": 0.057, "by_their_bonds_alone": 3.3, "in_the_pure_crystal": 32}, "8 THz": {"by_the_defects": 26, "by_their_mass_alone": 0.28, "by_their_bonds_alone": 26, "in_the_pure_crystal": 63}, "12 THz": {"by_the_defects": 27, "by_their_mass_alone": 0.17, "by_their_bonds_alone": 24, "in_the_pure_crystal": 150}}}, "lowest_resonance": "none up to 13 THz, below which over 90% of the pure crystal's heat is carried", "the_guest's_neighbours": [{"to": "3 Al", "distance_Å": 1.95, "stretching_constant_eV_per_Å2": 2.4}, {"to": "1 Al", "distance_Å": 1.97, "stretching_constant_eV_per_Å2": 1.8}], "N's_neighbours_in_the_pure_crystal": [{"to": "3 Al", "distance_Å": 1.89, "stretching_constant_eV_per_Å2": 9.0}, {"to": "1 Al", "distance_Å": 1.9, "stretching_constant_eV_per_Å2": 8.2}], "principal_stiffnesses_against_moving_that_atom_alone_eV_per_Å2": {"O": [13.0, 13.2, 13.2], "N in the pure crystal": [21.3, 22.4, 22.4]}}, "HSE06": {"mean_conductivity_at_300_K_without_free_carriers_W_per_m_K": {"pure": 334, "1e17 per cm³": 334, "1e18 per cm³": 334, "1e19 per cm³": 328, "1e20 per cm³": 288, "1e21 per cm³": 178}, "defects_per_cm3_that_lower_it_by": {"a tenth": 6.6e+19, "half": "over 1e21"}, "with_1e20_defects_per_cm3": {"fall_at_300_K_percent": 14, "added_thermal_resistivity_at_300_K_m_K_per_kW": 0.48, "conductivity_at_300_K_with_part_of_the_scattering_W_per_m_K": {"the change of mass alone": 334, "the change of the bonds alone": 290}, "other_conductivities_W_per_m_K": {"across c, at 300 K": {"pure": 342, "with_defects": 297}, "along c, at 300 K": {"pure": 320, "with_defects": 272}, "at 200 K": {"pure": 712, "with_defects": 554}, "at 400 K": {"pure": 216, "with_defects": 194}, "at 600 K": {"pure": 127, "with_defects": 119}, "with boundaries that limit free paths to 20 nm, at 300 K": {"pure": 36.8, "with_defects": 33.9}, "with boundaries that limit free paths to 100 nm, at 300 K": {"pure": 102, "with_defects": 88.0}, "with boundaries that limit free paths to 1000 nm, at 300 K": {"pure": 224, "with_defects": 188}}, "below_which_half_of_the_heat_is_carried_by_relaxation_times_at_300_K": {"frequency_THz": {"pure": 5.3}, "free_path_nm": {"pure": 280}}, "mean_scattering_rates_of_phonons_at_300_K_per_ns": {"2 THz": {"by_the_defects": 0.025, "by_their_mass_alone": 0.00062, "by_their_bonds_alone": 0.024, "in_the_pure_crystal": 3.3}, "3 THz": {"by_the_defects": 0.15, "by_their_mass_alone": 0.0031, "by_their_bonds_alone": 0.15, "in_the_pure_crystal": 7.1}, "4 THz": {"by_the_defects": 0.52, "by_their_mass_alone": 0.01, "by_their_bonds_alone": 0.51, "in_the_pure_crystal": 14}, "6 THz": {"by_the_defects": 3.6, "by_their_mass_alone": 0.059, "by_their_bonds_alone": 3.5, "in_the_pure_crystal": 32}, "8 THz": {"by_the_defects": 27, "by_their_mass_alone": 0.27, "by_their_bonds_alone": 27, "in_the_pure_crystal": 65}, "12 THz": {"by_the_defects": 29, "by_their_mass_alone": 0.16, "by_their_bonds_alone": 26, "in_the_pure_crystal": 150}}}, "lowest_resonance": "none up to 13 THz, below which over 90% of the pure crystal's heat is carried", "the_guest's_neighbours": [{"to": "3 Al", "distance_Å": 1.95, "stretching_constant_eV_per_Å2": 2.3}, {"to": "1 Al", "distance_Å": 1.97, "stretching_constant_eV_per_Å2": 1.5}], "N's_neighbours_in_the_pure_crystal": [{"to": "3 Al", "distance_Å": 1.89, "stretching_constant_eV_per_Å2": 8.8}, {"to": "1 Al", "distance_Å": 1.9, "stretching_constant_eV_per_Å2": 7.9}], "principal_stiffnesses_against_moving_that_atom_alone_eV_per_Å2": {"O": [12.8, 13.1, 13.1], "N in the pure crystal": [21.2, 22.4, 22.4]}}, "PBEsol": {"mean_conductivity_at_300_K_without_free_carriers_W_per_m_K": {"pure": 308, "1e17 per cm³": 308, "1e18 per cm³": 308, "1e19 per cm³": 303, "1e20 per cm³": 267, "1e21 per cm³": 162}, "defects_per_cm3_that_lower_it_by": {"a tenth": 6.9e+19, "half": "over 1e21"}, "with_1e20_defects_per_cm3": {"fall_at_300_K_percent": 13, "added_thermal_resistivity_at_300_K_m_K_per_kW": 0.5, "conductivity_at_300_K_with_part_of_the_scattering_W_per_m_K": {"the change of mass alone": 307, "the change of the bonds alone": 269}, "other_conductivities_W_per_m_K": {"across c, at 300 K": {"pure": 314, "with_defects": 274}, "along c, at 300 K": {"pure": 297, "with_defects": 254}, "at 200 K": {"pure": 644, "with_defects": 501}, "at 400 K": {"pure": 201, "with_defects": 181}, "at 600 K": {"pure": 118, "with_defects": 111}, "with boundaries that limit free paths to 20 nm, at 300 K": {"pure": 35.5, "with_defects": 33.0}, "with boundaries that limit free paths to 100 nm, at 300 K": {"pure": 97.6, "with_defects": 85.3}, "with boundaries that limit free paths to 1000 nm, at 300 K": {"pure": 211, "with_defects": 179}}, "below_which_half_of_the_heat_is_carried_by_relaxation_times_at_300_K": {"frequency_THz": {"pure": 5.2}, "free_path_nm": {"pure": 260}}, "mean_scattering_rates_of_phonons_at_300_K_per_ns": {"2 THz": {"by_the_defects": 0.034, "by_their_mass_alone": 0.00071, "by_their_bonds_alone": 0.033, "in_the_pure_crystal": 3.7}, "3 THz": {"by_the_defects": 0.2, "by_their_mass_alone": 0.0036, "by_their_bonds_alone": 0.2, "in_the_pure_crystal": 7.8}, "4 THz": {"by_the_defects": 0.68, "by_their_mass_alone": 0.012, "by_their_bonds_alone": 0.67, "in_the_pure_crystal": 15}, "6 THz": {"by_the_defects": 5.1, "by_their_mass_alone": 0.075, "by_their_bonds_alone": 4.9, "in_the_pure_crystal": 36}, "8 THz": {"by_the_defects": 22, "by_their_mass_alone": 0.26, "by_their_bonds_alone": 22, "in_the_pure_crystal": 70}, "12 THz": {"by_the_defects": 26, "by_their_mass_alone": 0.16, "by_their_bonds_alone": 21, "in_the_pure_crystal": 180}}}, "lowest_resonance": "none up to 12 THz, below which over 90% of the pure crystal's heat is carried", "the_guest's_neighbours": [{"to": "3 Al", "distance_Å": 1.96, "stretching_constant_eV_per_Å2": 2.6}, {"to": "1 Al", "distance_Å": 1.97, "stretching_constant_eV_per_Å2": 1.9}], "N's_neighbours_in_the_pure_crystal": [{"to": "3 Al", "distance_Å": 1.89, "stretching_constant_eV_per_Å2": 8.8}, {"to": "1 Al", "distance_Å": 1.9, "stretching_constant_eV_per_Å2": 7.9}], "principal_stiffnesses_against_moving_that_atom_alone_eV_per_Å2": {"O": [12.0, 12.2, 12.2], "N in the pure crystal": [19.9, 21.1, 21.1]}}}, "agreement": "At 300 K, 1e20 of these defects per cm³ lower the mean conductivity by 14% in r²SCAN, 14% in HSE06 and 13% in PBEsol. So the methods agree closely on the added resistivity, whose largest value is 1.08 times the smallest. Beside that of the N that it replaces, the guest's mean stiffness is 41% lower in r²SCAN, 41% lower in HSE06 and 41% lower in PBEsol. In every method the change of the bonds alone scatters more than that of mass. None of them has a resonance in the range that was searched.", "structure": {"host": {"cell_in_Å": {"r²SCAN": {"a": 3.105, "c": 4.976}, "HSE06": {"a": 3.104, "c": 4.975}, "PBEsol": {"a": 3.113, "c": 4.982}}, "sites_in_r²SCAN": [["Al", "2b", 0.3333, 0.6667, 0.0017], ["N", "2b", 0.3333, 0.6667, 0.3833]], "starting_structure": "a measured one from the Crystallography Open Database"}, "the_guest's_place_in_r²SCAN_as_fractions_of_the_cell": [0.333, 0.666, 0.38], "nearby_atoms_in_r²SCAN_in_Å_from_the_guest_with_x_along_a_and_y_in_the_plane_of_a_and_b": [["O", 0.0, 0.0, 0.0], ["Al", 1.6, -0.93, 0.62], ["Al", 0.0, 1.85, 0.62], ["Al", -1.6, -0.93, 0.62], ["Al", 0.0, 0.0, -1.97], ["N", 1.55, -0.89, -2.46], ["N", 0.0, 1.79, -2.46], ["N", -1.55, -0.89, -2.46], ["N", 1.54, -0.89, 2.48], ["N", 0.0, 1.78, 2.48], ["N", -1.54, -0.89, 2.48], ["N", -1.55, 2.67, 0.01], ["N", 1.54, -2.68, 0.01], ["N", 3.09, 0.01, 0.01], ["N", 1.55, 2.67, 0.01], ["N", -3.09, 0.01, 0.01], ["N", -1.54, -2.68, 0.01], ["Al", 0.0, 0.0, 3.12]]}, "notes": {"on all the methods": ["These values are for this defect alone, spread at random, with no clusters or precipitates. The higher concentrations may be far more than the crystal can dissolve.", "A charged defect comes with free carriers or with other defects that balance its charge, and their own scattering is left out, as is any heat that carriers conduct. For a shallow dopant, the free carriers can scatter more than the dopant does.", "The charge's pull on the ions is included only within the supercell. In 16 tests in r²SCAN, carrying it on to 11 Å by Coulomb's law typically raised the added resistivity by about 10% (from −4 to +21%), so it's probably a little low here, unless other charges screen that pull. The rates at the lowest frequencies typically rose by half, and at most nearly threefold, while some others fell. In 56 more tests it moved the lowest resonance by over 10% in about a tenth, and at most by a factor of two.", "Spin–orbit coupling is left out.", "In r²SCAN, the added resistivity at 1e20 per cm³ changes by 1.4% without the finest mesh of wavevectors, by relaxation times, and by 7.6% if the second neighbours' own force constants come from the strain alone.", "The pure crystal's own force constants and scattering rates were calculated once beforehand, in 203 core-hours, which the runs below leave out.", "VASP prints its BRMIX warning once in a charged cell's first, rough run, since that starts from neutral atoms' density. That one is harmless."]}, "run_times": ["r²SCAN relaxation in VASP, 2 runs (72 to 192 atoms): 617 to 820 s each on 32 vCPUs (AMD EPYC).", "r²SCAN relaxation in VASP (72 atoms): 72 s on 16 vCPUs (AMD EPYC).", "r²SCAN force constants in VASP (72 atoms): 1,404 s on 16 vCPUs (AMD EPYC).", "the change in the force constants, and the supercell's stability, 4 runs: 1 to 3 s each on 4 vCPUs (AMD EPYC).", "r²SCAN force constants in VASP, 2 runs (192 atoms): 1,060 to 1,927 s each on 32 vCPUs (Intel Xeon).", "the T-matrix, and the Boltzmann equation in phono3py, 3 runs: 188 to 207 s each on 16 vCPUs (Intel Xeon).", "the scattering's phase shifts, for any resonances, 3 runs: 62 to 67 s each on 16 vCPUs (AMD EPYC, Intel Xeon).", "HSE06 relaxation in VASP (72 atoms): 333 s on 16 vCPUs (AMD EPYC).", "HSE06 force constants in VASP (72 atoms): 1,698 s on 16 vCPUs (AMD EPYC).", "PBEsol relaxation in VASP (72 atoms): 64 s on 16 vCPUs (AMD EPYC).", "PBEsol force constants in VASP (72 atoms): 363 s on 16 vCPUs (AMD EPYC)."]}